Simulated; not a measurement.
{"formula": "Mn(OH)2", "space_group": "P-3m1", "property": "refractive index and optical absorption", "method": {"name": "r²SCAN+U+rVV10 by independent particles, moved to HSE06's gap, without excitons, local fields, phonons or spin–orbit coupling", "program": "dft", "known_error": "We have no test on magnets, and in our tests on 54 other crystals with direct gaps over 1.2 eV, it missed the refractive index measured below the gap by 3% on average."}, "notes": ["In a magnet one shift for all transitions is crude, and those within an ion's own shell, which colour many such crystals, are missing. Its magnetic order, with its orbitals, has less symmetry than the given structure, and so adds to any difference between polarisations. Domains, or warmth, would average that part out. Local fields would lower the index and the absorption most for light polarised perpendicular to its layers. In our tests on four layered semiconductors, that index less the one within the layers was 0.2 to 0.6 too high, so a large birefringence may be half the real one, and a small one many times too small or of the wrong sign.", "The onsets share the error of HSE06's gap. In our tests on eight chalcogenides of divalent manganese, HSE06 missed the measured gap by 0.3 eV on average, and was about 1 eV too narrow in the one oxide.", "The remaining notes are on the crystal's structure and ground state.", "In our tests on oxides of divalent Mn or Ni, the gap in r²SCAN with a U was mostly too narrow, by up to 1.8 eV.", "r²SCAN+U+rVV10 can choose the wrong magnetic order, or give one to a crystal that really has none."], "caution": "Some of these results are doubtful; see the notes after them.", "structure": {"cell": {"a": 3.316, "c": 4.593}, "sites": [["Mn", "1a", 0, 0, 0], ["O", "2d", "1/3", "2/3", 0.2344], ["H", "2d", "1/3", "2/3", 0.4444]], "relaxed_in": "r²SCAN+U+rVV10 (U = 1.7 eV on Mn)", "starting_structure": "a calculated one from the Materials Project"}, "values": {"refractive_index_at_long_wavelengths": 1.72, "electronic_permittivity": 2.94, "refractive_index_at_589_nm": 1.74, "refractive_index_at_589_nm_by_polarisation": {"across c": 1.75, "along c": 1.72}, "birefringence_at_long_wavelengths": 0.026, "birefringence_at_589_nm": 0.037, "abbe_number": 39, "onset_of_direct_absorption_at_1_per_μm_eV": 4.04, "onset_above_band_gap_eV": 0.53, "onset_of_direct_absorption_at_10_per_μm_eV": 5.65, "direct_absorption_at_589_nm_per_μm": 0, "efficiency_of_an_ideal_solar_cell_0.5_μm_thick_by_direct_absorption_percent": 0.2}, "measured": ["Measured: refractive index 1.723 (pyrochroite, at 589 nm).", "Measured: refractive index 1.723 (at 589 nm, in the basal plane).", "Measured: refractive index 1.68 (pyrochroite, at 589 nm, along c, natural mineral).", "Measured: refractive index 1.724 (pyrochroite, at 589 nm).", "Measured: refractive index 1.681 (pyrochroite, single crystal, along c, red light).", "Measured: refractive index 1.72 (pyrochroite, at 589 nm, in the basal plane).", "Measured: refractive index 1.681 (pyrochroite, single crystal, at 589 nm, along c, 298 K).", "Measured: size of the birefringence 0.04 (at 589 nm, optically negative).", "Measured: size of the birefringence 0.04 (pyrochroite, at 589 nm)."], "ground_state": {"method": "r²SCAN+U+rVV10", "program": "dft", "energy_above_hull_meV_per_atom": 0, "magnetic_order": "antiferromagnetic"}, "notes_on_the_results": {"notes": ["Every transition is moved up by 1.09 eV, which makes the least direct gap 3.58 eV, as in HSE06. The band gap in HSE06 is 3.51 eV, and without phonons nothing is absorbed between the two.", "The transition across r²SCAN+U+rVV10's least direct gap is forbidden or nearly so: its Kane energy 2|p|²/m is under 0.01 eV. The first transition at that point whose mean Kane energy is 1 eV or more lies 2.24 eV higher.", "Direct absorption that is under 1 per μm, but can still matter in a thick piece, begins at the least direct gap of 3.58 eV.", "Some polarisation reaches 1 per μm at 3.95 eV, and at 4.42 eV all of them do, a spread of 0.46 eV. By axis, it is first reached at 3.97 eV across c and 4.41 eV along c.", "Up to 11 eV, the mean ε₂, smoothed, has peaks of 1.5 at 6.4 eV and 2.9 at 10.3 eV.", "The order of its spins splits polarisations that the given structure makes alike, so the spread of the onsets is unsure, and the birefringence may owe something to that order."]}, "run_times": {"this_property": ["HSE06 single point with band energies (20 atoms, 48 k-points, bands at 5 k-points, spin-polarised): 22 s on 16 vCPUs (AMD EPYC).", "r²SCAN+U+rVV10 single point with independent-particle optics, 2 runs (20 atoms, 288 k-points, spin-polarised): 28 s (1 k-point for the optics, 46 empty bands) and 18 min (66 empty bands) on 16 vCPUs (AMD EPYC).", "Together these used 5.0 vCPU-hours."]}}